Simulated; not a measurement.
{"formula": "Ba2BiAlSe5", "space_group": "Cmc2_1", "property": "spin–orbit splittings at the band edges", "method": {"name": "r²SCAN with spin–orbit coupling", "program": "dft", "known_error": "In our tests on 11 semiconductors with no atom heavier than tellurium, r²SCAN's split-off energies were typically 5% under the measured ones (in Carrier and Wei, arXiv:cond-mat/0403409), while its gaps are usually too narrow, and its spin splittings have had only one test against measurement (Sakano et al., arXiv:1205.3005)."}, "notes": ["The bands, and so the gap, were made self-consistent with spin–orbit coupling, with no atom moved.", "Coordinates of k are in the reciprocal axes of the conventional cell.", "The remaining notes are on the crystal's structure and ground state.", "Without spin–orbit coupling, the gap in r²SCAN+rVV10 of a compound of Pb, Bi or Po can be far wider than the real one, as it is in PbTe and Bi₂Te₃.", "With spin–orbit coupling a gap in r²SCAN+rVV10 is usually too narrow, so it needn't be nearer the real one than the gap without."], "structure": {"cell": {"a": 4.224, "b": 18.726, "c": 13.491}, "sites": [["Ba", "4a", 0, 0.1154, 0], ["Ba", "4a", 0, 0.1285, 0.3563], ["Bi", "4a", 0, 0.2039, 0.6538], ["Al", "4a", 0, 0.4461, 0.2657], ["Se", "4a", 0, 0.0299, 0.6722], ["Se", "4a", 0, 0.2911, 0.0091], ["Se", "4a", 0, 0.321, 0.3117], ["Se", "4a", 0, 0.3488, 0.6764], ["Se", "4a", 0, 0.4944, 0.9188]], "relaxed_in": "r²SCAN+rVV10", "starting_structure": "a calculated one from the Alexandria database"}, "values": {"r²SCAN_gap_without_the_coupling_eV": 2.06, "r²SCAN_gap_with_the_coupling_eV": 1.59, "valence_top_at": "near k = (0.24, 0.99, 0)", "conduction_bottom_at": "near k = (0, 0.83, 0)", "valence_spin_splitting_meV": 22, "conduction_spin_splitting_meV": 29, "conduction_spin_splitting_coefficient_α_eV_Å": 0.3}, "ground_state": {"method": "r²SCAN+rVV10", "program": "dft", "energy_above_hull_meV_per_atom": 0, "magnetic_order": "none"}, "notes_on_the_results": {"notes": ["Without the coupling, neither edge is a threefold level that lies clear of the other bands, so no split-off energy is given.", "Spins at the valence edge: the band's two branches lie 22 meV apart, with their spins along [1 3 0]. The edge is a valley away from the k-points at which time reversal makes them meet, so it has no linear coefficient. Of such points the band comes nearest to the edge at the zone-boundary point k = (0, 1, 0), 173 meV lower, near which its branches part by 2αk, with α of 0.74 eV Å along [0 1 0] and next to nothing across it.", "Spins at the conduction edge: the band's two branches lie 29 meV apart. The edge lies 0.056 Å⁻¹ from the zone-boundary point k = (0, 1, 0), where time reversal makes them meet, and 5.7 meV lower than the band there. Near that point they part by 2αk, with a linear coefficient α of 0.30 eV Å across [0 0 1] and next to nothing along it. The spins circle round the point at right angles to k, in Rashba's pattern. Their component along any one axis makes up at most 56% of their squared length, with each direction of k weighted by its splitting squared. But the spin–orbit field that splits the branches keeps less to one axis than the spins do, since they follow it more fully along some axes than along others. The field's share, which is the largest α² over the sum of α² along α's three principal axes, is 53%, and counts as the overall share. Rashba's pattern makes up 100% of the spins' squared length, with the same weights."]}, "run_times": {"this_property": ["r²SCAN single point, 2 runs (18 atoms): 27 s (20 k-points) and 67 s (80 k-points) on 4 vCPUs (AMD EPYC).", "r²SCAN single point with band energies, 2 runs (18 atoms, 20 k-points): 16 s (bands at 23 k-points) and 21 s (bands at 54 k-points) on 16 vCPUs (AMD EPYC).", "r²SCAN single point with band energies (18 atoms, 20 k-points, bands at 10 k-points): 43 s on 4 vCPUs (AMD EPYC).", "r²SCAN+SOC single point with band energies (18 atoms, 20 k-points, with a search for the band edges over many further k-points): 3.1 min on 16 vCPUs (AMD EPYC).", "Together these used 68 vCPU-minutes."]}}